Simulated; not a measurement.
{"material": "amorphous Si₇₇Ca₂₃ oxynitride with 77% N", "family": "silicate glasses and oxynitrides", "design": {"base": "Si", "second": "Ca", "second_percent": 23, "third": null, "third_percent": 0, "fourth": null, "fourth_percent": 0, "nitrogen": 77}, "nominal_atomic_percent": {"Ca": 10.1, "N": 43.2, "O": 12.9, "Si": 33.8}, "method": "One cell of this glass, which learned potentials quenched from the melt and DFT then relaxed. One cell's values scatter about the glass's. Springs kept the hot anions from pairing. So fast a quench leaves more disorder than a real glass has, and the composition may really crystallise or unmix. VASP then calculated the cells in r²SCAN+rVV10 at one k-point, without spin. A cell counts as relaxed if no force is over 0.15 eV/Å. A learned potential proposes how the ions follow a strain or a field, and directions in which it slides are pinned. That can leave one cell's modulus a fifth too high. The moduli are Voigt's averages, an upper bound. Neighbours are counted within 1.32 times the cation's usual distance to its three nearest anions, and their means are over the cations. The mean bond length averages each kind of bond's median. The formation energy is from the elements' crystals and molecules, whose runs had their own cutoff and k-meshes, with no correction. The electrons' responses are plain r²SCAN's. The spectrum is of independent electrons on a finer mesh, with the empty bands raised by HSE06's shift. Tauc's line is fitted where α is 30,000 to 200,000 per cm, and no gap is given where it ends well below the cells' lowest transitions. The index is at 633 nm, from ε∞ in a finite field, with that spectrum's dispersion.", "check_against_measurements": {"summary": "Against measurements on dense films and bulk glasses of oxides and oxynitrides, this method's mean error, and its root-mean-square error in a change, were: density 1% low and 5% (45 cases); Young's modulus 18% low and 21% (29 cases); index 1% high and 3% (34 cases); dielectric constant κ 3% low and 37% (76 cases); Tauc gap 13% low and 23% (31 cases, and 1 with no value). Over amorphous materials of all sorts, they were 1% high and 2% for 50 bond lengths, and 1% high and 13% for 53 coordination numbers. No formation energy or thermal conductivity was compared.", "properties": {"density": {"bar": "met", "least_change_taken_as_resolved": "12%"}, "Young's modulus": {"bar": "missed, with an error in a change of 21% (23% among films), against a bar of 11% and 64% for predicting no change", "least_change_taken_as_resolved": "26%"}, "refractive index": {"bar": "missed, with an error in a change of 4.1% among films, against a bar of 3.5% and 19% for predicting no change", "least_change_taken_as_resolved": "7%"}, "dielectric constant κ": {"bar": "missed, with an error in a change of 37% (45% among films), against a bar of 15% and 90% for predicting no change", "least_change_taken_as_resolved": "45%"}, "Tauc gap": {"bar": "missed, with an error in a change of 23%, against a bar of 9% and 39% for predicting no change", "least_change_taken_as_resolved": "26%"}, "mean bond length": {"bar": "missed, with an error in a change of 2.7% among films, against a bar of 2% and 22% for predicting no change", "least_change_taken_as_resolved": "4%"}, "mean coordination number": {"bar": "missed, with an error in a change of 13% (15% among films), against a bar of 10% and 69% for predicting no change", "least_change_taken_as_resolved": "17%"}}}, "atoms_in_the_cell": {"Ca": 10, "N": 42, "O": 13, "Si": 33}, "density_g_per_cm3": 2.871, "youngs_modulus_gpa": 151.478, "mean_coordination": 4.372, "mean_bond_length_angstrom": 1.94, "formation_energy_ev_per_atom": -1.646, "bulk_modulus_gpa": 99.022, "shear_modulus_gpa": 60.832, "failures": [], "structure_from_the_learned_potential": {"cubic_cell_side_angstrom": 10.711, "positions_angstrom": {"Ca": [[7.053, 1.999, 4.887], [4.652, 10.334, 3.005], [8.52, 1.564, 10.068], [3.133, 7.964, 5.62], [6.605, 9.223, 8.032], [2.317, 3.14, 10.081], [10.157, 2.442, 2.102], [1.883, 3.614, 6.183], [4.044, 5.974, 8.253], [10.208, 9.155, 5.74]], "N": [[6.012, 3.641, 8.33], [5.739, 7.158, 1.944], [7.823, 8.487, 5.935], [7.817, 5.362, 9.23], [6.182, 10.68, 6.173], [2.956, 3.827, 3.778], [7.966, 5.297, 1.674], [0.461, 7.644, 8.901], [0.11, 9.09, 2.641], [6.378, 9.693, 1.278], [9.959, 6.775, 5.682], [5.65, 3.594, 2.82], [7.409, 6.526, 4.044], [2.747, 9.613, 1.835], [7.212, 3.468, 0.325], [10.686, 4.375, 5.152], [9.817, 3.702, 10.505], [1.329, 1.331, 6.222], [4.496, 5.826, 4.129], [10.556, 10.257, 7.863], [10.121, 9.152, 10.559], [5.083, 3.239, 5.712], [0.966, 7.144, 0.904], [8.936, 0.327, 1.533], [4.497, 3.007, 0.073], [4.377, 10.344, 10.215], [5.386, 5.598, 10.281], [8.089, 5.263, 6.506], [1.684, 6.549, 3.733], [4.194, 1.3, 7.78], [3.59, 7.644, 10.632], [8.43, 8.124, 1.854], [1.535, 1.079, 3.441], [6.167, 1.251, 1.403], [10.705, 4.962, 7.926], [10.079, 6.368, 3.013], [3.897, 9.509, 7.343], [7.186, 10.569, 3.789], [1.752, 9.543, 4.655], [0.49, 2.252, 8.706], [3.28, 5.693, 1.521], [2.079, 9.967, 9.587]], "O": [[2.018, 5.592, 9.642], [3.805, 1.718, 2.366], [2.158, 6.444, 7.077], [5.99, 6.999, 7.99], [8.183, 2.886, 3.024], [8.734, 3.169, 8.005], [3.383, 3.847, 7.875], [5.464, 8.432, 4.428], [1.557, 3.009, 1.546], [6.882, 0.235, 9.531], [9.421, 6.331, 10.688], [6.941, 7.834, 10.221], [3.734, 0.56, 5.097]], "Si": [[7.241, 3.803, 2.073], [5.791, 3.851, 10.126], [3.117, 9.358, 0.213], [7.353, 0.181, 2.161], [10.178, 3.571, 8.875], [3.561, 10.524, 8.687], [2.347, 6.496, 0.305], [0.496, 9.401, 9.16], [4.646, 6.509, 0.82], [2.053, 0.467, 5.017], [0.139, 5.874, 4.42], [6.773, 9.535, 5.067], [1.562, 10.003, 2.964], [7.549, 4.356, 7.898], [9.573, 9.465, 1.462], [0.622, 7.403, 2.531], [4.675, 2.962, 7.391], [5.025, 2.491, 1.573], [6.915, 8.156, 1.116], [5.77, 6.938, 3.67], [8.47, 6.574, 2.644], [1.114, 6.222, 8.285], [6.59, 6.479, 9.377], [5.891, 0.102, 0.075], [4.699, 4.003, 4.264], [10.438, 7.47, 10.445], [9.843, 5.164, 6.425], [8.153, 6.851, 5.6], [2.398, 2.446, 2.772], [4.561, 0.165, 6.512], [8.563, 4.864, 0.055], [0.553, 1.026, 7.619], [2.99, 5.508, 3.208]]}}, "structure_relaxed_by_dft": {"cubic_cell_side_angstrom": 10.71, "positions_angstrom": {"Ca": [[7.033, 2.002, 4.876], [4.652, 10.34, 2.998], [8.503, 1.568, 10.066], [3.136, 7.971, 5.625], [6.593, 9.228, 8.026], [2.317, 3.161, 10.091], [10.163, 2.448, 2.099], [1.889, 3.616, 6.217], [4.039, 5.987, 8.256], [10.213, 9.147, 5.743]], "N": [[6.021, 3.636, 8.333], [5.732, 7.164, 1.947], [7.827, 8.49, 5.935], [7.83, 5.376, 9.222], [6.182, 10.688, 6.17], [2.958, 3.828, 3.777], [7.959, 5.295, 1.678], [0.445, 7.638, 8.886], [0.105, 9.081, 2.639], [6.371, 9.698, 1.28], [9.957, 6.764, 5.69], [5.65, 3.586, 2.824], [7.403, 6.524, 4.048], [2.747, 9.599, 1.839], [7.216, 3.479, 0.319], [10.707, 4.367, 5.149], [9.824, 3.702, 10.511], [1.325, 1.337, 6.216], [4.499, 5.828, 4.131], [10.554, 10.26, 7.853], [10.122, 9.145, 10.557], [5.077, 3.239, 5.721], [0.965, 7.136, 0.903], [8.938, 0.327, 1.53], [4.498, 3.013, 0.074], [4.363, 10.352, 10.218], [5.389, 5.601, 10.269], [8.09, 5.25, 6.503], [1.686, 6.546, 3.726], [4.183, 1.299, 7.778], [3.593, 7.644, 10.623], [8.425, 8.127, 1.856], [1.533, 1.074, 3.438], [6.164, 1.258, 1.398], [0.009, 4.947, 7.919], [10.073, 6.368, 3.025], [3.899, 9.509, 7.338], [7.183, 10.587, 3.789], [1.745, 9.542, 4.655], [0.514, 2.25, 8.712], [3.284, 5.691, 1.519], [2.071, 9.957, 9.578]], "O": [[2.019, 5.6, 9.631], [3.804, 1.718, 2.371], [2.164, 6.441, 7.067], [5.991, 6.996, 7.973], [8.185, 2.872, 3.024], [8.746, 3.165, 8.012], [3.392, 3.853, 7.9], [5.467, 8.443, 4.425], [1.564, 3.001, 1.542], [6.871, 0.234, 9.525], [9.419, 6.327, 10.703], [6.926, 7.838, 10.221], [3.732, 0.556, 5.094]], "Si": [[7.243, 3.799, 2.079], [5.791, 3.852, 10.121], [3.108, 9.354, 0.211], [7.355, 0.188, 2.158], [10.191, 3.564, 8.883], [3.557, 10.524, 8.685], [2.345, 6.498, 0.306], [0.481, 9.395, 9.156], [4.649, 6.51, 0.815], [2.048, 0.465, 5.014], [0.149, 5.874, 4.423], [6.782, 9.545, 5.063], [1.553, 9.99, 2.964], [7.556, 4.354, 7.901], [9.571, 9.459, 1.461], [0.62, 7.397, 2.53], [4.68, 2.959, 7.404], [5.018, 2.492, 1.575], [6.908, 8.162, 1.122], [5.771, 6.943, 3.671], [8.466, 6.574, 2.647], [1.112, 6.219, 8.277], [6.597, 6.483, 9.368], [5.88, 0.102, 0.075], [4.699, 4.004, 4.27], [10.437, 7.46, 10.442], [9.846, 5.147, 6.421], [8.152, 6.844, 5.605], [2.396, 2.443, 2.783], [4.56, 0.167, 6.51], [8.561, 4.86, 0.059], [0.563, 1.029, 7.621], [2.993, 5.511, 3.21]]}}, "run_times": ["melt and quench on the learned potential PET-MAD-S 1.6 (with VASP's single points, to correct its pressure), 6 runs (98 to 100 atoms): 5,910 to 9,166 s each on 4 vCPUs (AMD EPYC).", "r²SCAN+rVV10 relaxation in VASP, 6 runs (98 to 100 atoms): 318 to 1,399 s each on 16 vCPUs (AMD EPYC).", "r²SCAN response to a field in VASP, 4 runs (98 to 100 atoms): 825 to 1,577 s each on 16 vCPUs (AMD EPYC, Intel Xeon).", "r²SCAN+rVV10 force constants in VASP, 4 runs (98 to 100 atoms): 521 to 754 s each on 16 vCPUs (AMD EPYC, Intel Xeon).", "r²SCAN+rVV10 elastic constants in VASP, 6 runs (98 to 100 atoms): 565 to 1,068 s each on 16 vCPUs (AMD EPYC, Intel Xeon).", "HSE06 levels in VASP, 4 runs (98 to 100 atoms): 97 to 161 s each on 16 vCPUs (AMD EPYC, Intel Xeon).", "r²SCAN optical spectrum in VASP, 4 runs (98 to 100 atoms): 511 to 662 s each on 16 vCPUs (AMD EPYC, Intel Xeon)."]}